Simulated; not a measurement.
{"formula": "K2Co3F8", "space_group": "C2/m", "property": "refractive index and optical absorption", "method": {"name": "r²SCAN+U by independent particles, moved to HSE06's gap, without excitons, local fields, phonons or spin–orbit coupling", "program": "dft", "known_error": "We have no test on magnets, and in our tests on 54 other crystals with direct gaps over 1.2 eV, it missed the refractive index measured below the gap by 3% on average."}, "notes": ["In a magnet one shift for all transitions is crude, and those within an ion's own shell, which colour many such crystals, are missing.", "The onsets share the error of HSE06's gap. In our tests on 44 magnetic insulators of 3d metals, HSE06 missed the measured gap, mostly an edge of absorption, by 0.7 eV on average, and was usually too wide.", "Coordinates of k are in the reciprocal axes of the conventional cell.", "The remaining notes are on the crystal's structure and ground state.", "In our tests on five chlorides and bromides, the gap in r²SCAN with a U was up to 1.5 eV too narrow. We have tested no fluoride, whose gap may be several eV too narrow.", "r²SCAN+U can choose the wrong magnetic order, or give one to a crystal that really has none."], "caution": "Some of these results are doubtful; see the notes after them.", "values": {"refractive_index_at_long_wavelengths": 1.44, "electronic_permittivity": 2.07, "refractive_index_at_589_nm": 1.45, "refractive_index_at_589_nm_by_polarisation": {"nearly perpendicular to the bc plane": 1.44, "at 7° from c": 1.45, "along b": 1.46}, "birefringence_at_long_wavelengths": 0.016, "birefringence_at_589_nm": 0.017, "abbe_number": 75, "onset_of_direct_absorption_at_1_per_μm_eV": 5.14, "onset_above_band_gap_eV": 0.21, "onset_of_direct_absorption_at_10_per_μm_eV": 7.69, "direct_absorption_at_589_nm_per_μm": 0, "efficiency_of_an_ideal_solar_cell_0.5_μm_thick_by_direct_absorption_percent": 0.0}, "structure": {"cell": {"a": 12.31, "b": 6.361, "c": 5.391, "beta": 108.96}, "sites": [["K", "4i", 0.2759, 0, 0.8299], ["Co", "2a", 0, 0, 0], ["Co", "4h", 0, 0.2561, 0.5], ["F", "4i", 0.0906, 0, 0.4065], ["F", "4i", 0.3988, 0, 0.5288], ["F", "8j", 0.0924, 0.2197, 0.8849]], "relaxed_in": "r²SCAN+U (U = 2.3 eV on Co)", "starting_structure": "a calculated one from the Alexandria database"}, "ground_state": {"method": "r²SCAN+U", "program": "dft", "energy_above_hull_meV_per_atom": 54, "magnetic_order": "ferromagnetic", "kind_of_order_is_decided_in_this_method": false}, "notes_on_the_results": {"notes": ["Every transition is moved up by 1.18 eV, which makes the least direct gap 4.93 eV, as in HSE06. That is also its band gap.", "The transition across r²SCAN+U's least direct gap, at the zone-boundary point k = (0, 0, 0.5), is forbidden or nearly so: its Kane energy 2|p|²/m is under 0.01 eV. No transition at that point up to 3.0 eV higher has a mean Kane energy of 1 eV.", "Some polarisation reaches 1 per μm at 5.10 eV, but from 5.65 to 6.16 eV none does, and only at 6.58 eV do they all. The first polarisation lies at 19° from c and the last at 8° from a, 60° apart. In between, the strongest absorption falls back to 0.15 per μm, at 5.73 eV.", "Up to 12 eV, the mean ε₂, smoothed by 0.1 eV, has a peak of 1.7 at 9.8 eV.", "A weaker band lies below the main absorption, and the onset at 1 per μm may be either's.", "The remaining notes are on the crystal's structure and ground state.", "The magnetic order is undecided, since the lowest states are too close to rank with confidence."]}, "run_times": {"this_property": ["HSE06 single point with band energies (13 atoms, 30 k-points, bands at 6 k-points, spin-polarised): 47 s on 16 vCPUs (AMD EPYC).", "r²SCAN+U single point with independent-particle optics (13 atoms, 192 k-points, 96-point k-mesh for the optics, 124 bands, k·p interpolation between the k-points, spin-polarised): 52 s on 16 vCPUs (AMD EPYC).", "r²SCAN+U single point with independent-particle optics (13 atoms, 192 k-points, 1 k-point for the optics, 39 empty bands, spin-polarised): 57 s on 16 vCPUs (AMD EPYC).", "Together these used 42 vCPU-minutes."]}}